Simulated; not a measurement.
{"title": "Infrared bands before and after a step. Co-reactant's ligand exchange, on α-cristobalite SiO₂(101) with 4.9 single silanols per nm²: first HfCl₄ binds at O–H and loses Cl as HCl; and in this step Me₂NNH₂ replaces the grafted group's Cl with NHNMe₂, releasing HCl", "sort": "co-reactant's ligand exchange", "process": "Steps of this sort occur in a co-reactant's half-cycle of atomic layer deposition. These molecules and this surface are one of many combinations that were calculated for comparison, and need not be a working process.", "equation": "O–HfCl₃* + Me₂NNH₂ → O–HfCl₂(NHNMe₂)* + HCl", "notation": "A star marks what is bound to the surface. The atoms before a grafted atom count the surface's hydrogens that its ligands have taken, and it may be bonded to more.", "surface": "α-cristobalite SiO₂(101) with 4.9 single silanols per nm², carrying the product of O–H* + HfCl₄ → O–HfCl₃* + HCl. Its Hf atom is bonded to one O and one OH of the face's own", "molecules": ["HfCl₄, hafnium tetrachloride", "Me₂NNH₂, 1,1-dimethylhydrazine", "HCl, hydrogen chloride"], "series": [{"series": "on α-cristobalite SiO₂(101) with 4.9 single silanols per nm²: first MCl₄ binds at O–H and loses Cl as HCl; and in this step Me₂NNH₂ replaces the grafted group's Cl with NHNMe₂, releasing HCl", "what_changes": "the central atom M", "here": "Hf"}, {"series": "on α-cristobalite SiO₂(101) with 4.9 single silanols per nm²: first HfL₄ binds at O–H and loses L as HL; and in this step Me₂NNH₂ replaces the grafted group's L with NHNMe₂, releasing HL", "what_changes": "the ligand L", "here": "Cl"}, {"series": "on α-cristobalite SiO₂(101) with 4.9 single silanols per nm²: first HfCl₄ binds at O–H and loses Cl as HCl; and in this step HY replaces the grafted group's Cl with Y, releasing HCl", "what_changes": "the molecule HY", "here": "Me₂NNH₂"}], "method": {"structures": "The slab was cut from the bulk crystal, with two sheets of tetrahedra. Its lowest layers are held at the bulk's places, and their cut bonds are capped with H. Its top was annealed with the learned potential PET-MAD-S 1.6, and r²SCAN+rVV10 then chose among several forms. The cell has r²SCAN+rVV10's own lattice constants. A learned potential (or in a few steps a rule) proposed the step's product, and r²SCAN+rVV10 in our DFT code relaxed it and the surface before the step. Lower forms may exist. The periodic cell is 12.86 by 12.86 Å at 99°, with about 10 Å of vacuum along z. For this record each method relaxed all but the 40 held atoms again, in that same cell, by our quasi-Newton optimiser on VASP's forces, to 0.015 eV/Å unless a doubt says otherwise.", "dft": "Plane-wave PAW DFT in VASP 6.6.1, with a cutoff of 520 eV, the Γ point alone, Gaussian smearing of 0.01 eV, a dipole correction, and no spin unless a note says so. A value is r²SCAN+rVV10's unless it names another method.", "vibrations": "Each method's force constants are from central differences of its forces, at ±0.03 Å, or ±0.015 Å for an H on C, N, O, F or another H. Only the atoms whose positions are listed move: the added and the reacting groups, some other groups whose bond to H the step stretches, shortens or turns, and some of the atoms that hold them. The others are held in place, and atoms that a translation of the slab relates share their constants.", "bands": "A band gathers nearby modes with one assignment, and gives their summed intensity and their mean wavenumber, weighted by the intensities of r²SCAN+rVV10's modes. Another method's modes, and those with every moving H replaced by D, are matched by overlap, and left out where that is poor. Modes under 300 cm⁻¹ aren't given, nor the slab's own, nor most that are dark because like groups move out of phase. A band's coupling is the kinetic energy that the held neighbours would have as free masses, as a share of its own. It's stated from 4%, where the band is less sure, and the band is left out from 8%, or from 30% for a ligand's own motion. Some that are given still lie among the slab's own phonons, and would mix with them.", "assignments": "Our code makes the assignments, by each bond's share of the potential energy and the bends' kinetic energies. Shares are rough for bends, and for bonds in a ring or a bridge, so a name with a share under half is unsure too. “On” lists a group's bonded neighbours, and a dash says nothing of a bond's order. Symmetric and antisymmetric compare a bridge's bonds to like atoms, and otherwise the like bonds of the atom that is named first. A skeletal bend changes the directions of the named atom's bonds to heavy atoms. Its share is scaled down above 1100 cm⁻¹, where such motion is mostly recoil. A group is called hydrogen-bonded if its H points towards a C, N, O or F within 2.2 Å, and weakly so within 2.6 Å. Those limits are 2.3 and 2.9 Å for a heavier chalcogen or halogen, and 1.8 and 2.05 Å for a hydride. A force constant is the Cartesian one between the bond's two atoms, along the bond, and not a valence one.", "intensities": "An intensity is the usual double-harmonic one, per mole of cells, for only the named directions of the field. The normal one is from the slope of the whole cell's dipole, so it includes the slab's screening, and is that for a field in the vacuum. That slope is found from the forces in fields of ±0.1 V/Å in PBEsol, and otherwise from the displacements. The in-plane one sums both directions, from PBEsol's Born charges by perturbation theory, with no dipole correction. These are rough on so few k-points, and what their sum misses zero by is taken off the slab's own heavy atoms. ", "anharmonicity": "“With anharmonicity” is an estimate for stretches of H, which takes each bond as a Morse oscillator whose exponent is from DFT's forces at ±0.06 Å, with one exponent for all of a carbon's H. It's rough for hydrogen-bonded groups."}, "known_errors": ["Against 27 measured bands of groups on oxides and nitrides, mostly as powders or films, r²SCAN+rVV10's wavenumbers (with anharmonicity for stretches of H, and otherwise harmonic) are a median 1.5% off, or 27 cm⁻¹, with 11 too high. 25 are within 6%, and the worst is 9% off. Of 24 differences of 20 cm⁻¹ or more between like bands, 19 have the right sign, and their median error is 60%. 2 more measured bands couldn't be matched with a calculated one. 1 hadn't finished, and couldn't turn the verdict. That missed our marks, which were a median of 2.5%, nine in ten within 6%, four signs in five, and differences to 50%.", "Intensities weren't checked on surfaces. In 21 measured bands of 8 small gases, r²SCAN+rVV10's are a median 18% off, and lie between 0.7 and 1.6 times the measured ones, which are themselves unsure by 10 to 20%.", "The former's intensities of over 10 km/mol changed by a median of under 1% (at most 87%).", "The former's intensities of over 10 km/mol changed by a median 3% (at most 25%).", "Wavenumbers are unscaled, and are for this one structure at rest, with its periodic images moving in phase. Overtones, Fermi resonances, line widths, temperature, other conformers and sites, and coupling to groups that are held are all left out."], "before_the_step": {"moving_atoms": "HfSi₇H₆O₇Cl₃", "modes_given": "19 of 72", "bands": [{"assignment": "O–H stretch of weakly hydrogen-bonded OH on Si", "at": "O97 O106 O107", "modes": 3, "harmonic_per_cm": {"r²SCAN+rVV10": 3773, "rev-vdW-DF2": 3636, "PBEsol": 3593}, "range_per_cm": [3761, 3783], "with_anharmonicity_per_cm": 3581, "harmonic_with_D_per_cm": 2748, "bond_Å": {"r²SCAN+rVV10": 0.964, "rev-vdW-DF2": 0.975, "PBEsol": 0.978}, "force_constant_eV_per_Å2": 49.0, "hydrogen_bond": "2.52 Å from H to Cl or O"}, {"assignment": "O–H stretch of weakly hydrogen-bonded OH on Si", "at": "O99 O100", "modes": 2, "harmonic_per_cm": {"r²SCAN+rVV10": 3711, "rev-vdW-DF2": 3564, "PBEsol": 3518}, "range_per_cm": [3705, 3721], "with_anharmonicity_per_cm": 3516, "harmonic_with_D_per_cm": 2703, "bond_Å": {"r²SCAN+rVV10": 0.968, "rev-vdW-DF2": 0.979, "PBEsol": 0.983}, "force_constant_eV_per_Å2": 47.5, "hydrogen_bond": "2.36 Å from H to O"}, {"assignment": "O–H stretch of hydrogen-bonded OH on Hf and Si", "at": "O104", "modes": 1, "harmonic_per_cm": {"r²SCAN+rVV10": 3537, "rev-vdW-DF2": 3392, "PBEsol": 3267}, "with_anharmonicity_per_cm": 3326, "harmonic_with_D_per_cm": 2576, "normal_intensity_km_per_mol": {"r²SCAN+rVV10": 0.2, "rev-vdW-DF2": 0.7, "PBEsol": 2.2}, "bond_Å": {"r²SCAN+rVV10": 0.978, "rev-vdW-DF2": 0.99, "PBEsol": 0.998}, "force_constant_eV_per_Å2": 42.9, "hydrogen_bond": "2.15 Å from H to O"}, {"assignment": "bend of OH on Hf and Si", "at": "O104", "modes": 1, "harmonic_per_cm": {"r²SCAN+rVV10": 1136, "rev-vdW-DF2": 1124, "PBEsol": 1152}, "harmonic_with_D_per_cm": 870}, {"assignment": "Si–O stretch of O on Hf and Si", "at": "O98", "share_percent": 53, "mixed_with": "Hf–O stretch of O on Hf and Si (26%)", "modes": 1, "harmonic_per_cm": {"r²SCAN+rVV10": 1031, "rev-vdW-DF2": 999, "PBEsol": 1010}, "harmonic_with_D_per_cm": 1033, "bond_Å": {"r²SCAN+rVV10": 1.62, "rev-vdW-DF2": 1.631, "PBEsol": 1.629}, "force_constant_eV_per_Å2": 23.5}, {"assignment": "bend of OH on Si", "at": "O99 O100", "share_percent": 52, "mixed_with": "Si–O stretch of OH on Si (28%); motion of the slab's own bonds (19%)", "modes": 1, "harmonic_per_cm": {"r²SCAN+rVV10": 971, "rev-vdW-DF2": 958, "PBEsol": 968}, "normal_intensity_km_per_mol": {"r²SCAN+rVV10": 0.3, "rev-vdW-DF2": 1.4, "PBEsol": 1.5}}, {"assignment": "Si–O stretch of OH on Si", "at": "O97 O99 O100 O106 O107", "share_percent": 57, "mixed_with": "bend of OH on Si (22%); motion of the slab's own bonds (20%)", "modes": 6, "harmonic_per_cm": {"r²SCAN+rVV10": 941, "rev-vdW-DF2": 918, "PBEsol": 930}, "range_per_cm": [906, 991], "by_field_per_cm": {"normal": 923, "in_plane": 950}, "harmonic_with_D_per_cm": 888, "bond_Å": {"r²SCAN+rVV10": 1.625, "rev-vdW-DF2": 1.639, "PBEsol": 1.636}, "force_constant_eV_per_Å2": 27.0}, {"assignment": "Si–O stretch of OH on Si", "at": "O100 O107", "share_percent": 48, "mixed_with": "bend of OH on Si (33%); motion of the slab's own bonds (17%)", "modes": 1, "harmonic_per_cm": {"r²SCAN+rVV10": 890, "rev-vdW-DF2": 867, "PBEsol": 879}, "bond_Å": {"r²SCAN+rVV10": 1.627, "rev-vdW-DF2": 1.642, "PBEsol": 1.64}, "force_constant_eV_per_Å2": 26.7}, {"assignment": "bend of OH on Si", "at": "O97 O106", "share_percent": 62, "mixed_with": "Si–O stretch of OH on Si (18%); motion of the slab's own bonds (17%)", "coupling_percent": 6, "modes": 2, "harmonic_per_cm": {"r²SCAN+rVV10": 860, "rev-vdW-DF2": 844, "PBEsol": 843}, "range_per_cm": [858, 869], "by_field_per_cm": {"normal": 868, "in_plane": 860}}, {"assignment": "Si–O stretch of OH on Hf and Si", "at": "O104", "coupling_percent": 5, "modes": 1, "harmonic_per_cm": {"r²SCAN+rVV10": 829, "rev-vdW-DF2": 799, "PBEsol": 807}, "harmonic_with_D_per_cm": 809, "bond_Å": {"r²SCAN+rVV10": 1.675, "rev-vdW-DF2": 1.688, "PBEsol": 1.685}, "force_constant_eV_per_Å2": 18.7}], "strongest_left_out_for_their_coupling": ["torsion of OH on Si", "antisymmetric Hf–Cl stretch of Cl on Hf", "Hf–Cl stretch of Cl on Hf", "bend of OH on Hf and Si", "skeletal bend at Hf on three Cl and two O", "Hf–O stretch of OH on Hf and Si"], "agreement": "rev-vdW-DF2's wavenumbers lie a mean 2.8% below r²SCAN+rVV10's, and it agrees on the order of 19 of 19 pairs of bands 20 to 200 cm⁻¹ apart. PBEsol's wavenumbers lie a mean 2.6% below r²SCAN+rVV10's, and it agrees on the order of 19 of 19 pairs of bands 20 to 200 cm⁻¹ apart."}, "after_the_step": {"moving_atoms": "HfSi₇C₂H₁₃N₂O₇Cl₂", "modes_given": "43 of 102", "bands": [{"assignment": "O–H stretch of OH on Si", "at": "O107", "modes": 1, "harmonic_per_cm": {"r²SCAN+rVV10": 3847, "rev-vdW-DF2": 3720, "PBEsol": 3743}, "with_anharmonicity_per_cm": 3663, "harmonic_with_D_per_cm": 2801, "bond_Å": {"r²SCAN+rVV10": 0.96, "rev-vdW-DF2": 0.97, "PBEsol": 0.97}, "force_constant_eV_per_Å2": 50.7}, {"assignment": "O–H stretch of OH on Si", "at": "O99 O106", "modes": 2, "harmonic_per_cm": {"r²SCAN+rVV10": 3806, "rev-vdW-DF2": 3665, "PBEsol": 3639}, "with_anharmonicity_per_cm": 3620, "harmonic_with_D_per_cm": 2772, "bond_Å": {"r²SCAN+rVV10": 0.962, "rev-vdW-DF2": 0.973, "PBEsol": 0.975}, "force_constant_eV_per_Å2": 49.6}, {"assignment": "O–H stretch of weakly hydrogen-bonded OH on Si", "at": "O100", "modes": 1, "harmonic_per_cm": {"r²SCAN+rVV10": 3777, "rev-vdW-DF2": 3647, "PBEsol": 3653}, "with_anharmonicity_per_cm": 3584, "harmonic_with_D_per_cm": 2753, "bond_Å": {"r²SCAN+rVV10": 0.963, "rev-vdW-DF2": 0.974, "PBEsol": 0.975}, "force_constant_eV_per_Å2": 49.4, "hydrogen_bond": "2.49 Å from H to O"}, {"assignment": "O–H stretch of hydrogen-bonded OH on Si", "at": "O97", "share_percent": 71, "mixed_with": "O–H stretch of weakly hydrogen-bonded OH on Hf and Si (29%)", "modes": 1, "harmonic_per_cm": {"r²SCAN+rVV10": 3658, "rev-vdW-DF2": 3496, "PBEsol": 3412}, "with_anharmonicity_per_cm": 3450, "harmonic_with_D_per_cm": 2665, "bond_Å": {"r²SCAN+rVV10": 0.968, "rev-vdW-DF2": 0.981, "PBEsol": 0.986}, "force_constant_eV_per_Å2": 46.1, "hydrogen_bond": "2.29 Å from H to Cl"}, {"assignment": "O–H stretch of weakly hydrogen-bonded OH on Hf and Si", "at": "O104", "share_percent": 71, "mixed_with": "O–H stretch of hydrogen-bonded OH on Si (29%)", "modes": 1, "harmonic_per_cm": {"r²SCAN+rVV10": 3647, "rev-vdW-DF2": 3535, "PBEsol": 3549}, "with_anharmonicity_per_cm": 3446, "harmonic_with_D_per_cm": 2657, "bond_Å": {"r²SCAN+rVV10": 0.971, "rev-vdW-DF2": 0.981, "PBEsol": 0.981}, "force_constant_eV_per_Å2": 45.4, "hydrogen_bond": "2.46 Å from H to O"}, {"assignment": "N–H stretch of NH on Hf and N", "at": "N119", "modes": 1, "harmonic_per_cm": {"r²SCAN+rVV10": 3491, "rev-vdW-DF2": 3377, "PBEsol": 3405}, "with_anharmonicity_per_cm": 3323, "harmonic_with_D_per_cm": 2559, "normal_intensity_km_per_mol": {"r²SCAN+rVV10": 3.2, "rev-vdW-DF2": 2.1, "PBEsol": 2.8}, "in_plane_intensity_km_per_mol": {"PBEsol": 6.8}, "bond_Å": {"r²SCAN+rVV10": 1.014, "rev-vdW-DF2": 1.024, "PBEsol": 1.024}, "force_constant_eV_per_Å2": 41.3}, {"assignment": "antisymmetric C–H stretch of CH₃ on N", "at": "C116 C118", "modes": 2, "harmonic_per_cm": {"r²SCAN+rVV10": 3152, "rev-vdW-DF2": 3066, "PBEsol": 3073}, "with_anharmonicity_per_cm": 3026, "harmonic_with_D_per_cm": 2338, "normal_intensity_km_per_mol": {"r²SCAN+rVV10": 2.6, "rev-vdW-DF2": 2.4, "PBEsol": 1.8}, "in_plane_intensity_km_per_mol": {"PBEsol": 3.0}, "bond_Å": {"r²SCAN+rVV10": 1.089, "rev-vdW-DF2": 1.097, "PBEsol": 1.1}, "force_constant_eV_per_Å2": 31.0}, {"assignment": "C–H stretch of CH₃ on N", "at": "C116 C118", "modes": 2, "harmonic_per_cm": {"r²SCAN+rVV10": 3097, "rev-vdW-DF2": 3013, "PBEsol": 3019}, "range_per_cm": [3094, 3101], "with_anharmonicity_per_cm": 2972, "harmonic_with_D_per_cm": 2288, "normal_intensity_km_per_mol": {"r²SCAN+rVV10": 2.7, "rev-vdW-DF2": 2.1, "PBEsol": 1.6}, "in_plane_intensity_km_per_mol": {"PBEsol": 9.7}, "bond_Å": {"r²SCAN+rVV10": 1.092, "rev-vdW-DF2": 1.1, "PBEsol": 1.103}, "force_constant_eV_per_Å2": 30.3}, {"assignment": "symmetric C–H stretch of CH₃ on N", "at": "C116 C118", "modes": 2, "harmonic_per_cm": {"r²SCAN+rVV10": 2993, "rev-vdW-DF2": 2913, "PBEsol": 2922}, "range_per_cm": [2989, 2994], "with_anharmonicity_per_cm": 2867, "harmonic_with_D_per_cm": 2154, "normal_intensity_km_per_mol": {"r²SCAN+rVV10": 33, "rev-vdW-DF2": 32, "PBEsol": 30}, "in_plane_intensity_km_per_mol": {"PBEsol": 64}, "bond_Å": {"r²SCAN+rVV10": 1.096, "rev-vdW-DF2": 1.105, "PBEsol": 1.107}, "force_constant_eV_per_Å2": 28.9}, {"assignment": "antisymmetric deformation of CH₃ on N", "at": "C116 C118", "modes": 4, "harmonic_per_cm": {"r²SCAN+rVV10": 1488, "rev-vdW-DF2": 1442, "PBEsol": 1420}, "range_per_cm": [1468, 1495], "harmonic_with_D_per_cm": 1073, "normal_intensity_km_per_mol": {"r²SCAN+rVV10": 14, "rev-vdW-DF2": 14, "PBEsol": 18}, "in_plane_intensity_km_per_mol": {"PBEsol": 24}}, {"assignment": "umbrella of CH₃ on N", "at": "C116 C118", "modes": 2, "harmonic_per_cm": {"r²SCAN+rVV10": 1427, "rev-vdW-DF2": 1389, "PBEsol": 1365}, "range_per_cm": [1417, 1448], "harmonic_with_D_per_cm": 1083, "normal_intensity_km_per_mol": {"r²SCAN+rVV10": 2.0, "rev-vdW-DF2": 1.7, "PBEsol": 2.9}, "in_plane_intensity_km_per_mol": {"PBEsol": 3.8}}, {"assignment": "bend of NH on Hf and N", "at": "N119", "share_percent": 53, "mixed_with": "rock of CH₃ on N (18%)", "modes": 1, "harmonic_per_cm": {"r²SCAN+rVV10": 1288, "rev-vdW-DF2": 1252, "PBEsol": 1244}, "normal_intensity_km_per_mol": {"r²SCAN+rVV10": 1.6, "rev-vdW-DF2": 1.7, "PBEsol": 0.4}}, {"assignment": "rock of CH₃ on N", "at": "C116 C118", "share_percent": 62, "modes": 1, "harmonic_per_cm": {"r²SCAN+rVV10": 1261, "rev-vdW-DF2": 1222, "PBEsol": 1221}, "normal_intensity_km_per_mol": {"r²SCAN+rVV10": 2.0, "rev-vdW-DF2": 2.0, "PBEsol": 2.6}, "in_plane_intensity_km_per_mol": {"PBEsol": 2.1}}, {"assignment": "antisymmetric N–C stretch of CH₃ on N", "at": "C116 C118", "share_percent": 42, "mixed_with": "rock of CH₃ on N (28%)", "modes": 1, "harmonic_per_cm": {"r²SCAN+rVV10": 1216, "rev-vdW-DF2": 1182, "PBEsol": 1193}, "normal_intensity_km_per_mol": {"r²SCAN+rVV10": 0.9, "rev-vdW-DF2": 1.0, "PBEsol": 1.2}, "in_plane_intensity_km_per_mol": {"PBEsol": 1.3}, "bond_Å": {"r²SCAN+rVV10": 1.469, "rev-vdW-DF2": 1.475, "PBEsol": 1.465}, "force_constant_eV_per_Å2": 17.7}, {"assignment": "rock of CH₃ on N", "at": "C116 C118", "share_percent": 65, "mixed_with": "bend of NH on Hf and N (24%)", "modes": 1, "harmonic_per_cm": {"r²SCAN+rVV10": 1149, "rev-vdW-DF2": 1117, "PBEsol": 1103}, "normal_intensity_km_per_mol": {"r²SCAN+rVV10": 0.1, "rev-vdW-DF2": 0.0, "PBEsol": 0.0}}, {"assignment": "Si–O stretch of O on Hf and Si", "at": "O98", "share_percent": 41, "mixed_with": "bend of OH on Hf and Si (21%)", "modes": 1, "harmonic_per_cm": {"r²SCAN+rVV10": 1060, "rev-vdW-DF2": 1024, "PBEsol": 1031}, "harmonic_with_D_per_cm": 1051, "bond_Å": {"r²SCAN+rVV10": 1.605, "rev-vdW-DF2": 1.617, "PBEsol": 1.616}, "force_constant_eV_per_Å2": 26.4}, {"assignment": "bend of OH on Hf and Si", "at": "O104", "share_percent": 60, "modes": 1, "harmonic_per_cm": {"r²SCAN+rVV10": 1034, "rev-vdW-DF2": 1001, "PBEsol": 944}, "normal_intensity_km_per_mol": {"r²SCAN+rVV10": 0.1, "rev-vdW-DF2": 15, "PBEsol": 27}}, {"assignment": "N–N stretch of NH on Hf and N", "at": "N119", "share_percent": 37, "mixed_with": "symmetric N–C stretch of CH₃ on N (23%); rock of CH₃ on N (16%)", "modes": 1, "harmonic_per_cm": {"r²SCAN+rVV10": 1024, "rev-vdW-DF2": 996, "PBEsol": 1019}, "bond_Å": {"r²SCAN+rVV10": 1.418, "rev-vdW-DF2": 1.422, "PBEsol": 1.411}, "force_constant_eV_per_Å2": 20.0}, {"assignment": "antisymmetric N–C stretch of CH₃ on N", "at": "C116 C118", "share_percent": 49, "mixed_with": "rock of CH₃ on N (36%)", "modes": 1, "harmonic_per_cm": {"r²SCAN+rVV10": 1014, "rev-vdW-DF2": 984, "PBEsol": 987}, "bond_Å": {"r²SCAN+rVV10": 1.469, "rev-vdW-DF2": 1.475, "PBEsol": 1.465}, "force_constant_eV_per_Å2": 17.7}, {"assignment": "Si–O stretch of OH on Si", "at": "O97 O99 O100 O106 O107", "share_percent": 72, "mixed_with": "motion of the slab's own bonds (20%)", "modes": 5, "harmonic_per_cm": {"r²SCAN+rVV10": 963, "rev-vdW-DF2": 937, "PBEsol": 950}, "range_per_cm": [929, 979], "by_field_per_cm": {"normal": 957, "in_plane": 965}, "harmonic_with_D_per_cm": 937, "bond_Å": {"r²SCAN+rVV10": 1.624, "rev-vdW-DF2": 1.638, "PBEsol": 1.631}, "force_constant_eV_per_Å2": 27.3}, {"assignment": "bend of OH on Si", "at": "O97 O99 O100 O106 O107", "share_percent": 49, "mixed_with": "Si–O stretch of OH on Si (18%); motion of the slab's own bonds (17%)", "modes": 5, "harmonic_per_cm": {"r²SCAN+rVV10": 859, "rev-vdW-DF2": 845, "PBEsol": 858}, "range_per_cm": [835, 900], "by_field_per_cm": {"normal": 895, "in_plane": 848}}, {"assignment": "Si–O stretch of OH on Hf and Si", "at": "O104", "share_percent": 43, "mixed_with": "bend of OH on Si (22%); motion of the slab's own bonds (19%)", "modes": 1, "harmonic_per_cm": {"r²SCAN+rVV10": 851, "rev-vdW-DF2": 826, "PBEsol": 823}, "bond_Å": {"r²SCAN+rVV10": 1.665, "rev-vdW-DF2": 1.678, "PBEsol": 1.672}, "force_constant_eV_per_Å2": 20.1}, {"assignment": "symmetric N–C stretch of CH₃ on N", "at": "C116 C118", "share_percent": 54, "mixed_with": "N–N stretch of NH on Hf and N (19%)", "modes": 1, "harmonic_per_cm": {"r²SCAN+rVV10": 828, "rev-vdW-DF2": 806, "PBEsol": 830}, "harmonic_with_D_per_cm": 761, "bond_Å": {"r²SCAN+rVV10": 1.469, "rev-vdW-DF2": 1.475, "PBEsol": 1.465}, "force_constant_eV_per_Å2": 17.7}, {"assignment": "Hf–N stretch of NH on Hf and N", "at": "N119", "share_percent": 49, "mixed_with": "motion of the slab's own bonds (34%)", "coupling_percent": 26, "modes": 1, "harmonic_per_cm": {"r²SCAN+rVV10": 661, "rev-vdW-DF2": 639, "PBEsol": 650}, "harmonic_with_D_per_cm": 599, "bond_Å": {"r²SCAN+rVV10": 1.995, "rev-vdW-DF2": 2.004, "PBEsol": 1.996}, "force_constant_eV_per_Å2": 22.0}, {"assignment": "skeletal bend at N on two C, Hf and N", "at": "N117", "share_percent": 52, "mixed_with": "skeletal bend at Hf on two Cl, two N and two O (17%)", "modes": 2, "harmonic_per_cm": {"r²SCAN+rVV10": 483, "rev-vdW-DF2": 466, "PBEsol": 464}, "range_per_cm": [479, 487], "by_field_per_cm": {"normal": 487, "in_plane": 482}, "harmonic_with_D_per_cm": 433}, {"assignment": "bend of NH on Hf and N", "at": "N119", "share_percent": 78, "coupling_percent": 6, "modes": 1, "harmonic_per_cm": {"r²SCAN+rVV10": 346, "rev-vdW-DF2": 345, "PBEsol": 346}, "harmonic_with_D_per_cm": 253, "in_plane_intensity_km_per_mol": {"PBEsol": 0.1}}], "strongest_left_out_for_their_coupling": ["torsion of OH on Si", "bend of OH on Hf and Si", "skeletal bend at Hf on two Cl, two N and two O", "skeletal bend at N on two C, Hf and N", "antisymmetric Hf–Cl stretch of Cl on Hf"], "agreement": "rev-vdW-DF2's wavenumbers lie a mean 2.9% below r²SCAN+rVV10's, and it agrees on the order of 58 of 58 pairs of bands 20 to 200 cm⁻¹ apart. PBEsol's wavenumbers lie a mean 2.9% below r²SCAN+rVV10's, and it agrees on the order of 54 of 58 pairs of bands 20 to 200 cm⁻¹ apart."}, "difference_spectrum": {"about": "r²SCAN+rVV10's harmonic spectrum of the moving groups alone, after the step less before, for a field along the normal, with Gaussian lines 20 cm⁻¹ wide at half height. These are its largest peaks above 1080 cm⁻¹ that come from the bands given, each as the km/mol of one line of the same height. A band that only shifts makes a loss beside a gain, though one of the two can be too low or too weak to be listed. Gases aren't included. Nor are any groups that were held, whose intensities can change by as much or more, as an adsorbate screens or turns them.", "peaks": [{"per_cm": 3847, "mostly": "O–H stretch of OH on Si"}, {"per_cm": 3805, "mostly": "O–H stretch of OH on Si"}, {"per_cm": 3776, "mostly": "O–H stretch of weakly hydrogen-bonded OH on Si"}, {"per_cm": 3717, "mostly": "O–H stretch of weakly hydrogen-bonded OH on Si"}, {"per_cm": 3653, "mostly": "O–H stretch of hydrogen-bonded OH on Si"}, {"per_cm": 3491, "mostly": "N–H stretch of NH on Hf and N"}, {"per_cm": 3152, "gain": 2.6, "mostly": "antisymmetric C–H stretch of CH₃ on N"}, {"per_cm": 3100, "gain": 2.5, "mostly": "C–H stretch of CH₃ on N"}, {"per_cm": 2994, "gain": 33, "mostly": "symmetric C–H stretch of CH₃ on N"}, {"per_cm": 1492, "gain": 12, "mostly": "antisymmetric deformation of CH₃ on N"}, {"per_cm": 1261, "gain": 2.0, "mostly": "rock of CH₃ on N"}, {"per_cm": 1136, "mostly": "bend of OH on Hf and Si"}], "held_groups": "By PBEsol's forces in fields of ±0.1 V/Å, and with each bond as a local mode, the held bonds' stretches' summed normal intensity goes from 132 to 160 km/mol for 1 O–H."}, "run_times": ["r²SCAN+rVV10 relaxation in VASP, after a rough warm-up in PBEsol, 2 runs (115 to 125 atoms): 1,047 to 1,177 s each on 32 vCPUs (AMD EPYC).", "r²SCAN+rVV10 force constants and dipole derivatives by finite differences in VASP, after a rough warm-up in PBEsol, 27 runs (115 to 125 atoms): 1,103 to 10,712 s each on 32 vCPUs (AMD EPYC, Intel Xeon).", "rev-vdW-DF2 relaxation in VASP, after a rough warm-up in PBEsol, 2 runs (115 to 125 atoms): 1,927 to 2,046 s each on 16 vCPUs (AMD EPYC, Intel Xeon).", "rev-vdW-DF2 force constants and dipole derivatives by finite differences in VASP, after a rough warm-up in PBEsol, 23 runs (115 to 125 atoms): 985 to 12,978 s each on 16 vCPUs (AMD EPYC, Intel Xeon).", "PBEsol relaxation in VASP, after a rough warm-up in PBEsol, 2 runs (115 to 125 atoms): 1,551 to 2,361 s each on 16 vCPUs (AMD EPYC).", "PBEsol force constants and dipole derivatives by finite differences in VASP, after a rough warm-up in PBEsol, 23 runs (115 to 125 atoms): 534 to 4,418 s each on 16 vCPUs (AMD EPYC, Intel Xeon).", "PBEsol Born charges by perturbation theory in VASP, after a rough warm-up in PBEsol, 2 runs (115 to 125 atoms): 3,373 to 13,859 s each on 16 vCPUs (AMD EPYC).", "PBEsol forces in two fields along the normal in VASP, after a rough warm-up in PBEsol, 2 runs (115 to 125 atoms): 295 to 434 s each on 16 vCPUs (AMD EPYC, Intel Xeon)."]}